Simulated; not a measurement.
{"formula": "MnPdTe3", "space_group": "Pm", "property": "electric field gradients and quadrupole couplings", "method": {"name": "r²SCAN+rVV10", "program": "our DFT code", "known_error": "In our tests on 74 crystals, none a known magnet or with a U, 83 quadrupole couplings lay typically 10% from the measured ones, but small ones can be far off, and in four salts with nearly degenerate d orbitals Fe's Mössbauer splittings were mostly 1.6 to 3 times too large."}, "notes": ["The gradients are for atoms at rest. Vzz is the tensor's principal value of largest size. A coupling is the size of eQVzz/h, for the isotope's tabulated quadrupole moment Q (Stone, IAEA, INDC(NDS)-0833, 2021). A site's number counts its element's sites in the structure's order.", "Spin–orbit coupling is left out, which can move the gradients at and beside Te. In our tests it moved some heavy elements' by next to nothing, and Bi's in Bi₂Se₃ by over half.", "The gradient at Pd is what is left of large parts that cancel. In our repeats of gradients over 0.3 × 10²¹ V/m² that passed our other checks, our DFT code's and VASP's sizes differed by over a quarter at 3 of 36 sites of Pd and 12 of 55 of Pt.", "The gradients are those of the magnetic state, whose order, uneven filling of the orbitals or slight distortion can give a site a gradient or an asymmetry that the structure's symmetry forbids. Where it makes a site's atoms differ, the largest is given. An NQR line leaves out the hyperfine field of that order, which would split it.", "The remaining notes are on the crystal's structure and ground state.", "r²SCAN+rVV10 can give a metal moments that are too large, or that the real one lacks, and can choose the wrong order."], "caution": "Some of these results are doubtful; see the notes after them.", "values": {"sites": {"Mn": {"Vzz_1e21_V_per_m2": -3.44, "asymmetry": 0.07, "Vzz_axis": "towards a neighbouring Te", "isotope": "55Mn", "quadrupole_coupling_size_MHz": 27.4, "highest_NQR_line_MHz": 8.22}, "Pd": {"Vzz_1e21_V_per_m2": 2.38, "asymmetry": 0.36, "isotope": "105Pd", "quadrupole_coupling_size_MHz": 38.0, "highest_NQR_line_MHz": 11.1}, "Te1": {"Vzz_1e21_V_per_m2": -21.0, "asymmetry": 0.62}, "Te2": {"Vzz_1e21_V_per_m2": 10.7, "asymmetry": 0.26}, "Te3": {"Vzz_1e21_V_per_m2": 9.93, "asymmetry": 0.65}}}, "structure": {"cell": {"a": 5.535, "b": 3.946, "c": 6.31, "beta": 112.13}, "sites": [["Mn", "1a", 0, 0, 0], ["Pd", "1b", 0.4175, 0.5, 0.2954], ["Te", "1a", 0.21, 0, 0.4521], ["Te", "1a", 0.5186, 0, 0.0552], ["Te", "1b", 0.8617, 0.5, 0.6878]], "relaxed_in": "r²SCAN+rVV10", "starting_structure": "a calculated one from the Alexandria database"}, "ground_state": {"method": "r²SCAN+rVV10", "program": "our DFT code", "energy_above_hull_meV_per_atom": 144, "magnetic_order": "ferromagnetic"}, "notes_on_the_results": {"notes": ["By Löwdin's projections, Mn's d orbitals hold 5.53 electrons, and dxy + dx²−y² − (dxz + dyz)/2 − dz² is −0.07, with z along the axis of Vzz. These counts move charge from anions to cations, so they compare only between sites with like neighbours, and to about 0.03 electron. A positive imbalance makes Vzz more positive, but uneven p orbitals, which aren't counted, often outweigh it.", "At Pd, Te1, Te2 and Te3, a coarser mesh of k-points may change the gradient by up to a quarter, or by 0.04 × 10²¹ V/m² where it is small."]}, "run_times": {"this_property": ["Our DFT code, r²SCAN+rVV10 single point with electric field gradients, 2 runs (5 atoms, spin-polarised): 83 s (1,440 k-points) and 2.4 min (3,080 k-points) on 16 vCPUs (Intel Xeon).", "Our DFT code, r²SCAN+rVV10 single point (5 atoms, 672 k-points, spin-polarised): 60 s on 16 vCPUs (Intel Xeon).", "Together these used 76 vCPU-minutes."]}}